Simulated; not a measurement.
{"formula": "LaRh2Si2", "space_group": "I4/mmm", "property": "shifts of the vibrations at Γ with pressure", "method": {"name": "harmonic modes at Γ, from force constants by perturbation theory in r²SCAN, in cells with 2% less and more volume, with the shape and atoms relaxed", "program": "The DFT code, with our own scripts for the modes and their slopes", "known_error": "In our only test on a metal, Sb, the slope was nearly twice the measured one, while in 14 insulators without moments, half of 62 measured slopes, all under 10 cm⁻¹ per GPa, were met within 0.4."}, "notes": ["A Grüneisen parameter is −d ln ν/d ln V, and a slope is that times the frequency over the bulk modulus, both at zero pressure and 0 K.", "In our tests, two codes' Grüneisen parameters differed by up to 0.15 for lines above 170 cm⁻¹, and mostly by up to 0.4 for those from 90 to 150, and none under 90 was compared. For a line near 90 cm⁻¹ that pressure softens fast, they were −5.9 and −4.4.", "The k-points can move a metal's low modes far: in our tests a denser mesh raised one by half in one metal, and made a large imaginary one real in another."], "caution": "Some of these results are doubtful; see the notes after them.", "structure": {"cell": {"a": 4.12, "c": 10.382}, "sites": [["La", "2a", 0, 0, 0], ["Rh", "4d", 0, 0.5, 0.25], ["Si", "4e", 0, 0, 0.3695]], "relaxed_in": "r²SCAN", "starting_structure": "a calculated one from the Materials Project"}, "values": {"highest_mode_slope_cm-1_per_GPa": null, "highest_mode_gruneisen_parameter": null, "least_gruneisen_parameter_of_modes_from_50_cm-1": null, "modes": [{"frequency_cm-1": 121, "symmetry": "Eu", "allowed_in": "infrared", "gruneisen_parameter": 2.1, "slope_cm-1_per_GPa": 2.0, "kinetic_energy_and_motion": "La 64%, Rh 34%"}, {"frequency_cm-1": 146, "symmetry": "A2u", "allowed_in": "infrared", "gruneisen_parameter": 2.0, "slope_cm-1_per_GPa": 2.3, "kinetic_energy_and_motion": "La 65%, Rh 32%"}, {"frequency_cm-1": 151, "symmetry": "B1g", "allowed_in": "Raman", "gruneisen_parameter": 0.4, "slope_cm-1_per_GPa": 0.5, "kinetic_energy_and_motion": "Rh 100%"}, {"frequency_cm-1": 205, "symmetry": "Eg", "allowed_in": "Raman", "gruneisen_parameter": 0.89, "slope_cm-1_per_GPa": 1.5, "kinetic_energy_and_motion": "Rh 84%, Si 16%"}, {"frequency_cm-1": 307, "symmetry": "A2u", "allowed_in": "infrared", "gruneisen_parameter": 1.07, "slope_cm-1_per_GPa": 2.6, "kinetic_energy_and_motion": "Si 83%, Rh 16%; stretches Rh–Si"}, {"frequency_cm-1": 322, "symmetry": "Eu", "allowed_in": "infrared", "gruneisen_parameter": 1.18, "slope_cm-1_per_GPa": 3.0, "kinetic_energy_and_motion": "Si 84%; stretches Rh–Si"}, {"frequency_cm-1": 340, "symmetry": "Eg", "allowed_in": "Raman", "gruneisen_parameter": 1.05, "slope_cm-1_per_GPa": 2.9, "kinetic_energy_and_motion": "Si 84%, Rh 16%; stretches Rh–Si"}, {"frequency_cm-1": 341, "symmetry": "A1g", "allowed_in": "Raman", "gruneisen_parameter": null, "slope_cm-1_per_GPa": null, "kinetic_energy_and_motion": "Si 100%; stretches Rh–Si"}], "bulk_modulus_GPa": 125, "percent_change_of_axes_for_1_percent_of_volume": {"a": 0.2, "c": 0.59}}, "ground_state": {"method": "r²SCAN", "program": "dft", "energy_above_hull_meV_per_atom": 0, "magnetic_order": "none"}, "notes_on_the_results": {"notes": ["The line at 341 cm⁻¹ moves too unevenly on the two sides to have a single slope. Squeezing and stretching give Grüneisen parameters of 1.57 and 0.92. Any other figure for such a line is the mean of the two sides', and counts as no value.", "If it's really a metal, free electrons largely hide the infrared lines.", "A separate calculation of its harmonic spectrum, by frozen waves, found no imaginary mode at its own wavevectors."]}, "run_times": {"this_property": ["r²SCAN relaxation in a fixed cell, 7 runs (5 atoms, 972 k-points): from 11 s (1 step) to 19 s (3 steps) on 4 vCPUs (AMD EPYC), summing to 1.8 min.", "r²SCAN DFPT Γ-point phonons with their ground state, 3 runs (5 atoms, 972 k-points): 86 s to 2.0 min each on 16 vCPUs (AMD EPYC), summing to 5.2 min.", "Together these used 91 vCPU-minutes."]}}